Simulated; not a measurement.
{"formula": "BaLaCuS3", "space_group": "Pnma", "property": "relaxed structure and formation energy", "method": {"name": "r²SCAN+rVV10", "program": "dft"}, "notes": ["A learned potential took the relaxation's first steps, and DFT finished it. No distortion of lower symmetry was looked for, except any that an order of spins or orbitals brings, so the crystal may be unstable against one.", "The hull is built from a list of measured and predicted phases of these elements, in the same method. Most of those were relaxed by a learned potential and then loosely by DFT, which in a few left the potential's cell as it was.", "In our tests the cohesive energies of 22 transition metals missed by 0.4 eV per atom on average, and a compound carries its elements' errors in proportion.", "A label such as S1 counts that element's sites, in the structure's order.", "A crystal with this formula and space group has been made, but this one began from another, predicted structure, and needn't have the same arrangement of atoms.", "The formation energy is relative to bcc Ba, double hcp La, fcc Cu and orthorhombic S₈.", "r²SCAN+rVV10 puts Cu's and Ag's filled d levels too high, so such a compound's gap is typically 0.6 to 1.1 eV too narrow, and can close."], "values": {"formation_energy_eV_per_atom": -1.943, "energy_above_hull_meV_per_atom": 75, "cohesive_energy_eV_per_atom": 5.25, "band_gap_eV": 1.21, "gap_is_direct": true, "least_direct_gap_eV": 1.21, "density_g_per_cm3": 4.65, "volume_Å3_per_atom": 25.96, "magnetic_order": "none", "dimensions_of_bonding": 3, "is_polar": false, "nearest_neighbours_Å": {"Cu–S": 2.34, "La–S": 2.82, "Ba–S": 3.15}, "neighbours": {"Ba": "7 S (6 at 3.15 to 3.26 and 1 at 3.77 Å) and 3 Cu (1 at 3.47 and 2 at 3.63 Å) [1 more S at 4.30 Å]", "La": "6 S at 2.82 to 2.91 Å and 2 Cu at 3.32 Å [LaS₆ octahedron, angles 84 to 94°]", "Cu": "4 S (1 at 2.34, 1 at 2.36 and 2 at 2.44 Å), 2 Cu at 2.88 Å and 2 La at 3.32 Å [CuS₄ tetrahedron, angles 106 to 115°]", "S1": "3 La (1 at 2.89 and 2 at 2.91 Å) and 2 Ba at 3.16 Å", "S2": "1 Cu at 2.34 Å, 2 La at 2.87 Å and 3 Ba (2 at 3.26 and 1 at 3.77 Å)", "S3": "3 Cu (1 at 2.36 and 2 at 2.44 Å), 1 La at 2.82 Å and 2 Ba at 3.15 Å"}, "lowest_mixture_of_other_formulas": [{"formula": "LaCuS2", "space_group": "Pnma", "share_of_atoms": 0.667, "formation_energy_eV_per_atom": -1.718, "structure_is_from": "our own calculations"}, {"formula": "BaS", "space_group": "Fm-3m", "share_of_atoms": 0.333, "formation_energy_eV_per_atom": -2.448, "structure_is_from": "the Materials Project"}], "energy_above_that_mixture_meV_per_atom": 19}, "structure": {"cell": {"a": 13.827, "b": 4.116, "c": 10.95}, "sites": [["Ba", "4c", 0.2212, 0.25, 0.0281], ["La", "4c", 0.0152, 0.25, 0.3287], ["Cu", "4c", 0.4888, 0.25, 0.5909], ["S", "4c", 0.108, 0.25, 0.5652], ["S", "4c", 0.362, 0.25, 0.7331], ["S", "4c", 0.4162, 0.25, 0.3963]], "relaxed_in": "r²SCAN+rVV10", "before_relaxation": {"source": "a calculated one from the Open Quantum Materials Database", "space_group": "Pnma", "cell": {"a": 13.954, "b": 4.133, "c": 10.995}, "sites": [["Ba", "4c", 0.2218, 0.25, 0.0324], ["La", "4c", 0.0144, 0.25, 0.3283], ["Cu", "4c", 0.4901, 0.25, 0.5891], ["S", "4c", 0.1064, 0.25, 0.5648], ["S", "4c", 0.3644, 0.25, 0.7333], ["S", "4c", 0.4141, 0.25, 0.395]]}}, "notes_on_the_results": {"notes": ["Through its 7 S, Ba shares faces with 2 Ba, edges with 4 La and 3 Cu, and corners with 4 Ba, 6 La and 3 Cu. Through its 6 S, La shares edges with 4 Ba, 4 La and 2 Cu, and corners with 6 Ba and 1 Cu. Through its 4 S, Cu shares edges with 3 Ba, 2 La and 2 Cu, and corners with 3 Ba, 1 La and 2 Cu (Cu–S–Cu 115°).", "The crystal lies 75 meV per atom above another structure of this formula, one from the Materials Project in space group Pnma too but with its atoms arranged differently. That structure has a formation energy of −2.018 eV per atom and 23.4 Å³ per atom, and is listed with 24 atoms in its primitive cell. On its own mesh of k-points, that structure's gap is 1.2 eV in r²SCAN+rVV10.", "No moments survive from a start with parallel spins.", "The band gap is direct, at Γ."], "on_the_method": {"known_error": "On compounds with a large volume per atom in our tests, it missed measured formation enthalpies by 0.06 eV per atom and volumes by 1.7% on average. Its competing phases and elements may have used any of our builds. Put on one zero, their energies agreed within 0.13 meV per atom in nine of ten, but about one magnetic run in fifty ended in another state."}}, "run_times": {"relaxation_and_ground_state": ["The learned potential PET-MAD, first guess at the structure, which DFT may not use (24 atoms): 12 s on 4 vCPUs (Intel Xeon).", "r²SCAN+rVV10 single point, 2 runs (24 atoms): 14 s (20 k-points, spin-polarised) and 14 s (72 k-points) on 16 vCPUs (Intel Xeon).", "r²SCAN+rVV10 relaxation (24 atoms, 20 k-points, 5 steps): 23 s on 16 vCPUs (Intel Xeon).", "r²SCAN+rVV10 single point with band energies (24 atoms, 20 k-points, bands at 36 k-points): 37 s on 16 vCPUs (Intel Xeon).", "r²SCAN+rVV10 single point with band energies (24 atoms, 20 k-points, bands at 4 k-points): 21 s on 4 vCPUs (Intel Xeon).", "Together these used 26 vCPU-minutes."]}}